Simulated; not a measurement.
{"formula": "ThS", "space_group": "Fm-3m", "property": "relaxed structure and ground state", "method": {"name": "r²SCAN", "program": "dft", "spin_orbit_shift_from": {"band gap": "r²SCAN+SOC", "formation energy": "r²SCAN+SOC"}, "in_general": "The crystal is relaxed with density functional theory in a plane-wave PAW code, using r²SCAN, a meta-GGA functional, with spin. DFT starts from a learned potential's guess (PET-MAD or PET-OMat) where that lies near the starting structure, and from the starting structure too where the guess goes far. A few collinear magnetic orders are tried wherever a moment survives, and the relaxation keeps the starting symmetry unless such an order lowers it. All this is at 0 K, for perfectly ordered crystals, without zero-point energy, spin–orbit coupling, a Hubbard U or long-range dispersion forces."}, "notes": ["Thorium has no stable isotope, so this crystal is radioactive."], "values": {"volume_Å3_per_atom": 23.43, "density_g_per_cm3": 9.36, "formation_energy_eV_per_atom": -2.041, "cohesive_energy_eV_per_atom": 6.49, "band_gap_eV": 0.0, "formation_energy_with_spin_orbit_eV_per_atom": -2.026, "band_gap_with_spin_orbit_eV": 0.0, "magnetic_order": "none"}, "structure": {"cell": {"a": 5.723}, "sites": [["Th", "4a", 0, 0, 0], ["S", "4b", 0.5, 0.5, 0.5]], "relaxed_in": "r²SCAN", "starting_structure": "a measured one from the Crystallography Open Database", "before_relaxation": {"space_group": "Fm-3m", "cell": {"a": 5.671}, "sites": [["Th", "4a", 0, 0, 0], ["S", "4b", 0.5, 0.5, 0.5]]}}, "measured": ["Measured at an unlisted temperature: a = 5.671 Å (Lovell et al., Journal of Nuclear Materials 39, 303, 1971; COD 1538652). The relaxed volume is 2.8% larger."], "notes_on_the_results": {"notes": ["Relaxed ThS: space group Fm-3m, 2 atoms in the primitive cell, 23.43 Å³ per atom, 9.36 g/cm³", "Neighbours: Th has 6 S at 2.86 Å [ThS₆ octahedron]. S has 6 Th at 2.86 Å.", "Formation energy: −2.041 eV per atom, from fcc Th (space group Fm-3m) and orthorhombic S₈ (space group Fddd).", "Cohesive energy: 6.49 eV per atom, from free atoms. The elements' own are Th 5.94, S 2.95. Th's measured enthalpy of sublimation is 6.2 eV (the OECD NEA's Chemical Thermodynamics). The method's error in an element's own can carry over to a compound's. The calculated values leave out spin–orbit coupling, which lowers the cohesive energy of this crystal by 0.03 eV per atom, to 6.46. That estimate combines the change in its formation energy with those in the elements' own cohesive energies.", "Magnetism: no moments. No lower state came from starting with parallel or opposed spins. The first, coarse run had moments, which died in the relaxation.", "Band gap (r²SCAN): none, so it is a metal. The density of states at the Fermi level, averaged over about 0.1 eV, is 0.63 per eV per atom.", "In r²SCAN it is a metal with spin–orbit coupling and without it. The coupling hardly changes the density of states at the Fermi level.", "In r²SCAN the coupling raises the formation energy by 0.015 eV per atom, to −2.026."]}, "run_times": {"this_calculation": ["r²SCAN single point, 8 runs: from 3 s (2 atoms, 11×11×11 k-mesh, light settings) to 8 s (4 atoms, 864 k-points, spin-polarised, light settings) on 4 vCPUs (AMD EPYC), summing to 44 s.", "r²SCAN relaxation, 3 runs (2 atoms, 4 steps): from 6 s (17×17×17 k-mesh) to 10 s (12×12×12 k-mesh, spin-polarised) on 4 vCPUs (AMD EPYC), summing to 25 s.", "r²SCAN single point with band energies (2 atoms, 1,024 k-points, bands at 145 k-points): 6 s on 4 vCPUs (AMD EPYC).", "r²SCAN single point with density of states (2 atoms, 14×14×14 k-mesh): 7 s on 4 vCPUs (AMD EPYC).", "r²SCAN+SOC single point with density of states (2 atoms, 14×14×14 k-mesh): 11 s on 4 vCPUs (AMD EPYC).", "Together these used 6.2 vCPU-minutes."]}}